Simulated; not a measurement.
{"formula": "Sr2FeAlO6", "space_group": "Fm-3m", "property": "plasma frequency and Fermi velocity", "method": {"name": "r²SCAN+U (U = 2.5 eV on Fe)", "program": "The DFT code and BoltzTraP2 26.3.1", "known_error": "In our tests on 28 metals, its plasma frequencies missed the measured ones by 13% in the median and were mostly too high, most of all in the magnets Fe and FeSn, at 1.7 and 2.6 times the measured."}, "notes": ["BoltzTraP2 interpolated the bands from 245 irreducible k-points. The sums over the Fermi surface are at 300 K, without spin–orbit coupling, averaged over magnetic domains. The plasma frequency is Drude's, unscreened. All electrons are taken to have one mean free path λ, which isn't calculated. Correlations that make electrons heavier are left out.", "These figures depend on the U, and this method can leave a real Mott insulator metallic.", "These are the figures of the magnetic order that is given, and can change much with that order.", "The remaining notes are on the crystal's structure and ground state.", "r²SCAN+U can choose the wrong magnetic order, or give one to a crystal that really has none."], "caution": "Some of these results are doubtful; see the notes after them.", "values": {"plasma_frequency_eV": 0.7, "rms_fermi_velocity_1e5_m_per_s": 1.78, "resistivity_times_mean_free_path_1e-16_ohm_m2": 212}, "structure": {"cell": {"a": 7.562}, "sites": [["Sr", "8c", 0.25, 0.25, 0.25], ["Fe", "4a", 0, 0, 0], ["Al", "4b", 0.5, 0.5, 0.5], ["O", "24e", 0.2474, 0, 0]], "relaxed_in": "r²SCAN+U (U = 2.5 eV on Fe)", "starting_structure": "a calculated one from the Alexandria database"}, "ground_state": {"method": "r²SCAN+U", "program": "dft", "energy_above_hull_meV_per_atom": 59, "magnetic_order": "antiferromagnetic"}, "notes_on_the_results": {"notes": ["On their own k-mesh, these sums have 0.064 states per eV and atom at the Fermi level.", "In this method it has few carriers, whose number rests on a slight overlap of the bands, so these figures are only rough.", "The remaining notes are on the crystal's structure and ground state.", "The crystal comes out as a metal with its U, which suits insulators: a U favours moments, and an order of charges or orbitals that would open a gap can be missed."]}, "run_times": {"this_property": ["r²SCAN+U single point with band energies, 5 runs (20 atoms, 512 k-points, spin-polarised): from 14 s (bands at 100 k-points) to 1.9 min (bands at 320 k-points) on 16 vCPUs, summing to 4.3 min.", "BoltzTraP2, band interpolation and Boltzmann transport, 3 runs (20 atoms, 10 bands): from 3 s (245 irreducible k-points) to 4 s (100 irreducible k-points) on 4 vCPUs (Intel Xeon), summing to 11 s.", "Together these used 70 vCPU-minutes."]}}